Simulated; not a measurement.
{"formula": "Sc2SnGe", "space_group": "P2_1/m", "property": "Mössbauer parameters", "of": {"nucleus": "119Sn"}, "method": {"name": "r²SCAN", "program": "dft", "known_error": "In our tests its isomer shifts missed 27 measured ones by 0.12 mm/s on average, and its splittings were typically a quarter off, and too large for tin(II)."}, "notes": ["The parameters are for atoms at rest. Velocities are for the γ ray of 23.87 keV. The splitting has the sign of eQVzz, for the excited level's tabulated quadrupole moment Q of −132 mb (Stone, IAEA, INDC(NDS)-0833, 2021).", "The isomer shift is against CaSnO₃ or SnO₂, from the density at the nucleus by a straight line that is fitted to the measured shifts of 27 sites. How well it ranks similar crystals hasn't been tested.", "Spin–orbit coupling is left out, which can move the gradients at and beside Sn. In our tests it moved some heavy elements' by next to nothing, and Bi's in Bi₂Se₃ by over half."], "values": {"sites": {"Sn": {"isomer_shift_mm_per_s": 1.89, "quadrupole_splitting_mm_per_s": 1.3, "Vzz_1e21_V_per_m2": -15.5, "asymmetry": 0.29, "Vzz_axis": "at 88° to its shortest bond (to Ge)"}}}, "structure": {"cell": {"a": 5.678, "b": 3.911, "c": 8.12, "beta": 108.23}, "sites": [["Sc", "2e", 0.1804, 0.25, 0.4213], ["Sc", "2e", 0.7208, 0.25, 0.9437], ["Sn", "2e", 0.6055, 0.25, 0.2959], ["Ge", "2e", 0.106, 0.25, 0.7992]], "relaxed_in": "r²SCAN", "starting_structure": "a calculated one from the Alexandria database"}, "ground_state": {"method": "r²SCAN", "program": "dft", "energy_above_hull_meV_per_atom": 40, "magnetic_order": "none"}, "notes_on_the_results": {"notes": ["By Löwdin's projections, Sn's valence shell holds 1.40 s and 3.13 p electrons, of which the p orbital along the axis of Vzz holds 1.20 electrons, and the two across it 0.97 each on average. These counts move charge from anions to cations, so they compare only between sites with like neighbours, and to about 0.03 electron. In our tests such counts followed large changes of a gradient, but not always those of about 10%. In a few test crystals an s electron was worth about +3.6 mm/s of shift, and a p electron −0.4."]}, "run_times": {"this_property": ["r²SCAN single point with electric field gradients, 2 runs (8 atoms): 14 s (1,056 k-points) and 27 s (2,288 k-points) on 16 vCPUs (AMD EPYC).", "r²SCAN single point (8 atoms, 560 k-points): 13 s on 16 vCPUs (AMD EPYC).", "Together these used 14 vCPU-minutes."]}}